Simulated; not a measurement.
{"formula": "BaCaSb4", "space_group": "Pm", "property": "surface energy and work function", "of": {"face": "(0 0 1)", "terminations": ["half a plane of Ba, with Sb at 2.60 Å beneath it as cut", "half a plane of Ba, with Sb at 1.31 Å beneath it as cut"]}, "method": {"name": "r²SCAN+rVV10 on a slab", "program": "dft", "known_error": "In our r²SCAN tests, work functions were 0.2 eV too low on average and up to 0.7 (37 faces of 16 crystals), and five elements' mean surface energies within 21% of measurement; compounds' are untested."}, "notes": ["Those differ slightly, which adds to the error of any difference between the runs, and can by itself fail a check.", "The surface stress is rough: in our test on one face of a metal, it went from 0.8 to 1.9 N/m with the mesh and the thickness.", "The cut leaves half of one plane on each side, and a face that ends in a whole plane can have very different values.", "The cut breaks 21.5 Ba–Sb (3.50 to 3.88 Å) bonds per nm², for the two new faces together.", "The slab's two sides differ, so its energy and stress are their means, and any pair of numbers is in the order of the terminations.", "The slab is bare and stoichiometric. A learned potential (PET-OMat) chose its cut and starting positions, from which r²SCAN+rVV10 relaxed it, with its middle held. A reconstruction may have been missed, and no other thickness was tried.", "The values leave out spin–orbit coupling."], "caution": "The crystal's structure or ground state is in some doubt; see the notes after the results.", "values": {"mean_surface_energy_J_per_m2": 0.76, "work_function_eV": [1.7, 1.97], "mean_tensile_surface_stress_averaged_over_directions_N_per_m": 0.3, "outer_atoms_move_out_from_slab_middle_A": [{"Ba": -0.41}, {"Ba": -0.43}]}, "structure": {"cell": {"a": 4.88, "b": 4.291, "c": 9.515, "beta": 104.35}, "sites": [["Ba", "1a", 0, 0, 0], ["Ca", "1b", 0.1317, 0.5, 0.4329], ["Sb", "1a", 0.3671, 0, 0.7179], ["Sb", "1a", 0.601, 0, 0.3536], ["Sb", "1b", 0.5706, 0.5, 0.1421], ["Sb", "1b", 0.7432, 0.5, 0.6797]], "relaxed_in": "r²SCAN+rVV10", "starting_structure": "a calculated one from the Open Quantum Materials Database", "slab": {"atoms": 24, "thickness_A": 18.4, "surface_cell": {"a": 6.5, "b": 6.5, "gamma": 82.6}}}, "ground_state": {"method": "r²SCAN+rVV10", "program": "dft", "energy_above_hull_meV_per_atom": 20, "magnetic_order": "none"}, "notes_on_the_results": {"notes": ["Another cut of this face gives 0.86 J/m², as the mean of its two sides.", "The remaining notes are on the crystal's structure and ground state.", "The ground state's bands, in r²SCAN+rVV10, touch or overlap only slightly, and that functional can close a real gap."]}, "run_times": {"this_property": ["The learned potential PET-OMat, first guess at the structure, which DFT may not use (6 atoms): 8 s on 4 vCPUs (AMD EPYC).", "The learned potential PET-OMat, screening and relaxations of candidate slabs, 3 runs (at most 128 atoms): from 25 s (1 face) to 3.5 min (15 faces) on 16 vCPUs, summing to 4.4 min.", "r²SCAN+rVV10 relaxation in a fixed cell, 4 runs (cell with vacuum): from 41 s (12 atoms, 72 k-points, 6 steps) to 4.7 min (48 atoms, 20 k-points, 8 steps) on 16 vCPUs (Intel Xeon), summing to 8.4 min.", "r²SCAN+rVV10 single point, 6 runs: from 23 s (6 atoms, 1,170 k-points) to 3.0 min (48 atoms, 35 k-points, cell with vacuum) on 16 vCPUs, summing to 6.3 min.", "r²SCAN+rVV10 single point, 3 runs: from 45 s (6 atoms, 1,092 k-points) to 1.8 min (12 atoms, 648 k-points) on 4 vCPUs (Intel Xeon 6975P-C), summing to 4.0 min.", "r²SCAN+rVV10 relaxation in a fixed cell (24 atoms, 36 k-points, cell with vacuum, 5 steps): 13 min on 16 vCPUs (Intel Xeon).", "r²SCAN+rVV10 single point (24 atoms, 81 k-points, cell with vacuum): 4.3 min on 16 vCPUs (Intel Xeon).", "Together these used 10 vCPU-hours.", "These runs were for 5 cuts of its faces together."]}}